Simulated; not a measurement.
{"formula": "SrLa3NiCoO8", "space_group": "Pm", "property": "orbital make-up of the electronic states", "method": {"name": "r²SCAN+U (U = 2.4 eV on Ni and 2.3 eV on Co), with Löwdin's projections of the states", "program": "our DFT code", "known_error": "In our tests on eleven compounds of Cr to Ni, VASP's U, which acts on other orbitals than our DFT code's, gave the d states 1 to 9 points more of the valence edge, in one made the lowest empty state another band's, and moved the d states' centre up by up to 0.4 eV and the anion's p down by up to 0.6 in the five where those were compared, while another choice of orbitals often changes a share by 10 to 60% of itself."}, "notes": ["Our DFT code projects the states on free atoms' orbitals, made orthogonal by Löwdin's method, and our own script averages over energy, so counts and shares are approximate.", "A shell's centre is the mean energy of the middle 80% of its filled states, over all its element's atoms, and its marks are the means around their 10% and 90% points. Its count includes its share of the bonds, so a formally empty shell has one too.", "What a shell has below the lowest energy that is counted, as in the 2s bands of N, O and F, is left out, so its count can be short.", "Energies are from the valence-band top, and states are counted down to −12 eV. A shell may have gaps between its marks, so its centre is a mean and needn't be a level. Weight in a distant band can pull a mark far out, and the centre too.", "The U lowers the filled states of the shell that it acts on and raises the empty ones, so these figures depend on its size.", "The shares of the highest filled and the lowest empty state are means over any states that are degenerate with them. Those within 0.3 eV can differ, since a flatter band nearby can outweigh that state.", "The rest of the states lies in shells that aren't named, such as most elements' outer s, or in no orbital, as between the atoms. Most metals' empty p shells aren't projected on, so their neighbours' counts and shares take in part of that weight.", "The empty d shell of Sr is projected on for the shares, and not for the counts.", "The d shells of Sr and La are wide enough to take in part of the neighbours' states, so their weight in the filled states can be too high.", "The f shell of La is empty in the free atom, so its count is mixed in from other states, and its weight in the filled states depends much on the projection.", "The remaining notes are on the crystal's structure and ground state.", "In our tests on oxides, the gap in r²SCAN with a U missed measured ones by 0.5 eV on average, and was about as often too wide as too narrow.", "r²SCAN+U can choose the wrong magnetic order, or give one to a crystal that really has none.", "With a U, an order of the d orbitals can distort a crystal far more than it really does."], "caution": "The crystal's structure or ground state is in some doubt; see the notes after the results.", "values": {"filled_shells": {"La 5d": {"electrons_per_atom": 1.2, "centre_eV": -2.98, "lower_mark_eV": -4.9, "upper_mark_eV": -1.5}, "La 4f": {"electrons_per_atom": 0.2, "centre_eV": -2.13, "lower_mark_eV": -4.2, "upper_mark_eV": -1.1}, "Ni 3d": {"electrons_per_atom": 8.1, "centre_eV": -3.2, "lower_mark_eV": -5.4, "upper_mark_eV": -1.1}, "Co 3d": {"electrons_per_atom": 7.0, "centre_eV": -3.4, "lower_mark_eV": -6.1, "upper_mark_eV": -0.6}, "O 2p": {"electrons_per_atom": 5.0, "centre_eV": -2.62, "lower_mark_eV": -5.1, "upper_mark_eV": -1.1}}, "shares_within_0.3_eV_of_the_valence_band_top_percent": {"O 2p": 62, "Co 3d": 17, "Ni 3d": 13, "La 5d": 2, "La 4f": 1, "the rest": 4}, "shares_within_0.3_eV_of_the_conduction_band_bottom_percent": {"O 2p": 49, "Co 3d": 37, "Ni 3d": 4, "La 4f": 1, "La 5d": 1, "the rest": 8}, "shares_of_the_highest_filled_state_percent": {"O 2p": 62, "Co 3d": 17, "Ni 3d": 11, "La 5d": 2, "La 4f": 1, "the rest": 6}, "shares_of_the_lowest_empty_state_percent": {"O 2p": 48, "Co 3d": 33, "Ni 3d": 6, "La 4f": 1, "Sr 4d": 1, "La 5d": 1, "the rest": 10}}, "structure": {"cell": {"a": 5.394, "b": 5.398, "c": 6.941, "beta": 112.86}, "sites": [["Sr", "1a", 0, 0, 0], ["La", "1a", 0.2801, 0, 0.5612], ["La", "1b", 0.5093, 0.5, 0.0075], ["La", "1b", 0.7798, 0.5, 0.5658], ["Ni", "1a", 0.6381, 0, 0.2787], ["Co", "1b", 0.1374, 0.5, 0.2766], ["O", "1a", 0.4677, 0, 0.9359], ["O", "1a", 0.8035, 0, 0.6129], ["O", "1b", 0.3229, 0.5, 0.6452], ["O", "1b", 0.9531, 0.5, 0.9286], ["O", "2c", 0.3893, 0.2593, 0.2878], ["O", "2c", 0.8997, 0.2577, 0.2916]], "relaxed_in": "r²SCAN+U (U = 2.4 eV on Ni and 2.3 eV on Co)", "starting_structure": "a calculated one from the Materials Project"}, "ground_state": {"method": "r²SCAN+U", "program": "our DFT code", "energy_above_hull_meV_per_atom": 0, "magnetic_order": "antiferromagnetic"}, "notes_on_the_results": {"notes": ["The remaining notes are on the crystal's structure and ground state.", "The crystal's relaxation began in space group Amm2 with 14 atoms in the primitive cell, and didn't keep that symmetry.", "The electrons with a U may settle in several states, and this is the lowest that a search found in this cell."]}, "run_times": {"this_property": ["Our DFT code, r²SCAN+U single point with density of states, 2 runs (28 atoms, 75 k-points, 605-point k-mesh for the density of states, spin-polarised): 5.3 to 6.0 min each on 16 vCPUs (AMD EPYC).", "Of these, the runs added for the analysis of the shells (methods run: r²SCAN+U) used 97 vCPU-minutes.", "Of these, the runs added for the analysis of the band edges (methods run: r²SCAN+U) used 86 vCPU-minutes.", "A calculation may also rest on runs that weren't added for it."]}}